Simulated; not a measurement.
{"formula": "ZrSe2", "space_group": "P-3m1", "property": "relaxed structure and ground state", "method": {"name": "vdW-DF-cx", "program": "VASP 6.6.1", "in_general": "The crystal is relaxed with density functional theory in VASP, a plane-wave PAW code, using vdW-DF-cx, a nonlocal van der Waals functional, with spin. DFT starts from a learned potential's guess (PET-MAD or PET-OMat) where that lies near the starting structure, and from the starting structure too where the guess goes far. A few collinear magnetic orders are tried wherever a moment survives, and the relaxation keeps the starting symmetry unless such an order lowers it. All this is at 0 K, for perfectly ordered crystals, without zero-point energy, spin–orbit coupling or a Hubbard U. VASP gives the energies, forces and stresses, and our own optimiser moves the atoms and the cell, with the stress corrected for the finite cutoff."}, "structure": {"cell": {"a": 3.738, "c": 6.092}, "sites": [["Zr", "1a", 0, 0, 0], ["Se", "2d", "1/3", "2/3", 0.2623]], "relaxed_in": "vdW-DF-cx", "starting_structure": "a calculated one from the Materials Project", "before_relaxation": {"space_group": "P-3m1", "cell": {"a": 3.811, "c": 6.4}, "sites": [["Zr", "1a", 0, 0, 0], ["Se", "2d", "1/3", "2/3", 0.2441]]}}, "values": {"volume_Å3_per_atom": 24.58, "density_g_per_cm3": 5.61, "formation_energy_eV_per_atom": -1.36, "band_gap_eV": 0.07, "least_direct_gap_eV": 0.99, "magnetic_order": "none"}, "notes_on_the_results": {"notes": ["Relaxed ZrSe₂: space group P-3m1, 3 atoms in the primitive cell, 24.58 Å³ per atom, 5.61 g/cm³", "Neighbours: Zr has 6 Se at 2.69 Å [ZrSe₆ octahedron]. Se has 3 Zr at 2.69 Å. The shortest Zr–Zr distance is 3.74 Å.", "The strongest bonds, judged by their lengths, form layers, and the shortest contact between those is Se–Se at 3.61 Å.", "Formation energy: −1.360 eV per atom, from hcp Zr (space group P6_3/mmc) and trigonal Se (space group P3_121).", "Magnetism: no moments. No lower state came from starting with parallel spins.", "Band gap (vdW-DF-cx): 0.07 eV, indirect, from Γ to L. The least direct gap is 0.99 eV, at Γ."]}, "run_times": {"this_calculation": ["VASP, vdW-DF-cx single point, 4 runs (3 atoms): from 16 s (450 k-points, light settings) to 33 s (450 k-points, spin-polarised, light settings) on 16 vCPUs, summing to 93 s.", "The learned potential PET-OMat, finite-difference Hessian to precondition DFT's relaxation, 3 runs (3 atoms): 10 to 12 s each on 4 vCPUs (AMD EPYC), summing to 34 s.", "VASP, vdW-DF-cx relaxation, 3 runs (3 atoms): from 57 s (320 k-points, 3 steps) to 3.1 min (1,728 k-points, 3 steps) on 16 vCPUs, summing to 5.8 min.", "VASP, vdW-DF-cx single point with band energies (3 atoms, 756 k-points, bands at 225 k-points): 42 s on 16 vCPUs (AMD EPYC).", "Together these used 2.2 vCPU-hours."]}}